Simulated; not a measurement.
{"formula": "ZnCr2O4", "space_group": "Fd-3m", "property": "relaxed structure and ground state", "method": {"name": "optB86b-vdW", "program": "VASP 6.6.1", "in_general": "The crystal is relaxed with density functional theory in VASP, a plane-wave PAW code, using optB86b-vdW, a nonlocal van der Waals functional, with spin. DFT starts from a learned potential's guess (PET-MAD or PET-OMat) where that lies near the starting structure, and from the starting structure too where the guess goes far. A few collinear magnetic orders are tried wherever a moment survives, and the relaxation keeps the starting symmetry unless such an order lowers it. All this is at 0 K, for perfectly ordered crystals, without zero-point energy, spin–orbit coupling or a Hubbard U. VASP gives the energies, forces and stresses, and our own optimiser moves the atoms and the cell, with the stress corrected for the finite cutoff.", "caveats": ["This functional's exchange is a GGA's, which makes a magnetic insulator's gap far too narrow, or closes it. In our test rev-vdW-DF2 gave NiCl₂ 1.0 eV, where HSE06 gave 4.2."]}, "notes": ["This functional's exchange is a GGA's, which makes a magnetic insulator's gap far too narrow, or closes it. In our test rev-vdW-DF2 gave NiCl₂ 1.0 eV, where HSE06 gave 4.2."], "structure": {"origin_choice": 2, "cell": {"a": 8.324}, "sites": [["Zn", "8a", 0.125, 0.125, 0.125], ["Cr", "16d", 0.5, 0.5, 0.5], ["O", "32e", 0.2612, 0.2612, 0.2612]], "relaxed_in": "optB86b-vdW", "starting_structure": "a measured one from the Crystallography Open Database", "before_relaxation": {"space_group": "Fd-3m", "origin_choice": 2, "cell": {"a": 8.329}, "sites": [["Zn", "8a", 0.125, 0.125, 0.125], ["Cr", "16d", 0.5, 0.5, 0.5], ["O", "32e", 0.2666, 0.2666, 0.2666]]}}, "values": {"volume_Å3_per_atom": 10.3, "density_g_per_cm3": 5.38, "formation_energy_eV_per_atom": -2.024, "band_gap_eV": 1.61, "least_direct_gap_eV": 1.61, "magnetic_order": "antiferromagnetic", "net_spin_moment_μB_per_formula_unit": 0.0, "largest_atomic_spin_moment_μB": 2.33}, "measured": ["Measured at 298 K: a = 8.329 Å (Levy, American Mineralogist, 2005; COD 9003703). The relaxed volume is 0.2% smaller. In the measured cell, the relaxed fractional coordinates put every atom within 0.08 Å of its measured place."], "notes_on_the_results": {"notes": ["Relaxed ZnCr₂O₄: space group Fd-3m, 14 atoms in the primitive cell, 10.30 Å³ per atom, 5.38 g/cm³", "Neighbours: Zn has 4 O at 1.96 Å [ZnO₄ tetrahedron]. Cr has 6 O at 1.99 Å [CrO₆ octahedron, angles 84 to 96°]. O has 1 Zn at 1.96 Å and 3 Cr at 1.99 Å. The shortest Cr–Cr distance is 2.94 Å, Zn–Cr 3.45 Å and Zn–Zn 3.60 Å.", "Formation energy: −2.024 eV per atom, from hcp Zn (space group P6_3/mmc), antiferromagnetic bcc Cr (space group Im-3m) and O₂ molecules.", "Magnetism: antiferromagnetic, with no net moment. Spins are opposed in 2/3 of the Cr–Cr pairs at 2.94 Å. The spins form (210) layers 0.9 Å apart, two up and two down. The moments within atomic spheres, whose radii are about 0.4 of each atom's shortest bond and so grow with it, are Cr ±2.33 μB.", "This is the lowest state found from six collinear starts. On the structure relaxed from parallel spins, rougher runs with fewer k-points give the states these energies in meV per Cr, by the share of Cr–Cr pairs that are opposed: this order (2/3 at 2.95 Å and 1/3 at 5.11 Å), −61; 2/3 at 2.95 Å and 2/3 at 5.11 Å, −56; half at 2.95 Å and half at 5.11 Å, −43; 1/3 at 2.95 Å and 2/3 at 5.11 Å, −33; parallel, 0. With each relaxed and with the full k-points, this state lies 69 meV per Cr below parallel spins. The list leaves out the state without moments, which lies at +1214.", "This order strains the crystal by up to 0.5% and shifts atoms by up to 0.02 Å, which is averaged out in the structure above.", "Band gap (optB86b-vdW): 1.61 eV, direct. That is in the zone of the magnetic cell, which is twice as large as the crystal's primitive cell and folds its bands."]}, "run_times": {"this_calculation": ["VASP, optB86b-vdW single point, 7 runs (14 atoms): from 25 s (3×3×3 k-mesh, light settings) to 2.0 min (5×5×5 k-mesh, spin-polarised) on 16 vCPUs (AMD EPYC), summing to 6.5 min.", "VASP, optB86b-vdW single point, 4 runs (28 atoms, spin-polarised): from 3.6 min to 4.7 min (both of those: 32 k-points, light settings) on 32 vCPUs, summing to 16 min.", "The learned potential PET-OMat, finite-difference Hessian to precondition DFT's relaxation, 3 runs: from 10 s (14 atoms) to 11 s (28 atoms) on 4 vCPUs (AMD EPYC), summing to 32 s.", "VASP, optB86b-vdW relaxation (14 atoms, 3×3×3 k-mesh, spin-polarised, 3 steps): 1.7 min on 16 vCPUs (AMD EPYC).", "VASP, optB86b-vdW relaxation, 2 runs (28 atoms, 3×3×3 k-mesh, spin-polarised, 4 steps): 6.6 to 7.9 min each on 32 vCPUs.", "VASP, optB86b-vdW single point with band energies (28 atoms, 64 k-points, bands at 106 k-points, spin-polarised): 31 min on 32 vCPUs (Intel Xeon).", "Together these used 35 vCPU-hours."]}}